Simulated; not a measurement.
{"property": "XPS core-level shifts at a defect", "host": "monoclinic ZrO₂", "formula": "ZrO2", "space_group": "P2_1/c", "defect": "F on a site of O next to an interstitial H", "symbol": "F_O–H_i(0)", "charge": 0, "series": ["Core-level shifts of F in monoclinic ZrO₂", "Core-level shifts of the host's atoms around a guest on a site of O next to an interstitial H in monoclinic ZrO₂"], "method": "Every value is calculated by DFT, and not measured, in the plane-wave PAW program VASP 6.6.1. The cell has 144 sites, on a lattice from r²SCAN in our DFT code, with one mean-value k-point, a cutoff of 410 eV and the PAW files F, H, O and Zr_sv. The start is the lowest state of this charge in an earlier search of many sites, shapes and spins, in r²SCAN and HSE06. Its relaxation is in the meta-GGA r²SCAN, as a closed shell. That state's bonds, charges and core levels are used to choose at most three atoms, within 5.5 Å of the defect. On that structure, r²SCAN, the screened hybrid HSE06 and the GGA PBEsol give each one's binding energy as the difference of two total energies (ΔSCF), without and with a whole core hole. Its electron leaves the cell, the valence electrons relax, and the atoms and the other core electrons are held. The hole has no spin, and there is no spin–orbit coupling. Such an energy holds a constant of the PAW file, so only its shift is given, from a reference in the same supercell. Our own code aligns each cell with the perfect one by its far atoms' core levels, and takes out the potential of a charged defect's images, as Kumagai and Oba's point charges (Phys. Rev. B 89, 195205) in the crystal's calculated static permittivity. Bader charges are from critic2, with the smooth valence density summed in the whole density's basins, so they can differ from all-electron ones. The warm-ups start from neutral atoms' density, which in a charged cell draws a harmless warning from VASP's mixer (BRMIX).", "definitions": "A positive shift is to a higher binding energy. It's that between two peaks of one sample, with one Fermi level, in the limit of few defects. A defect that moves the Fermi level also moves all the peaks together, which isn't counted. A charged defect's own potential is counted, with no screening by free carriers or by a nearby defect of the other sign. The initial-state part is from the Kohn–Sham core level in the ground state, and the screening part is the rest, which is negative where the electrons screen the hole better than at the reference. The final state is the one that an SCF with a closed shell reached, and there are no satellites, widths or intensities. Few atoms lie beside a dilute defect, so a shift doesn't show that its peak could be seen. A small v is a vacancy.", "lab_check": "This method missed its lab check, whose mark was a mean miss of 25%. On 36 shifts of a host's atom with one or two known bonds changed, r²SCAN's mean miss was 0.63 eV, or 56% of the measured shifts' mean size (59% in HSE06 and 52% in PBEsol). Of the 34 that were measured at 0.3 eV or more, it gave 33 the right sign and 1 almost no shift, but it gave the smaller shift of Si–H in silicon the wrong sign. All are lines of O, C, Si, Ge or As, so no metal's line was checked, and none was measured at a lone defect in a bulk crystal. They are of the same bond at a surface, at an interface or in a film, where its strain, screening and charge differ. Our shift was too large in 13 of the 14 where our defect was charged (mostly O–H), and too small in 15 of the 22 where it was neutral. On 6 shifts between two forms of a guest, mostly in heavily doped or implanted samples, r²SCAN's mean miss was 2.55 eV (89%), with every sign right. Most of that miss is from two shifts in SiO₂ between forms of opposite charge, which it made about 2.5 times too large.", "known_error": "In our tests in r²SCAN, a cell about twice as large moved 35 shifts at 16 charged defects by a mean 0.02 eV (1.5% of their mean size) and at most 0.08, and 12 shifts at 6 neutral ones by a mean 0.04 eV (6%) and at most 0.15, at a deep defect in silicon. A cutoff of 600 eV with harder PAW files for the light elements moved 20 shifts by a mean 0.01 eV (0.7%). Like atoms' core levels in the perfect cells differ by up to 0.04 eV, and mostly by under 0.01, so a shift of under 0.1 eV means little. Searching 61 defects again, with three times the random moves, found a lower state at 7 of their 183 stable charges (4%).", "notes": ["H has no core level."], "lines": [{"line": "F 1s", "atom": "F1", "which": "the defect's own F", "neighbours_in_r²SCAN": "3 Zr at 2.17 to 2.31 Å and 6 O at 2.54 to 2.81 Å", "Bader_charge_in_r²SCAN_e": -0.81, "against": "the line of F_O(+1) in the same crystal", "shift_eV": {"r²SCAN": -0.55, "HSE06": -0.56, "PBEsol": -0.5}, "agreement_between_methods": "The three methods agree on the sign. They span 0.06 eV, or 11% of their mean size.", "parts_in_r²SCAN_eV": {"initial_state": -0.43, "screening": -0.12}, "alignment_and_images_included_in_r²SCAN_eV": -0.14, "reference_sites_in_r²SCAN": [{"neighbours": "3 Zr at 2.17 to 2.30 Å and 6 O at 2.50 to 2.80 Å", "Bader_charge_e": -0.8}]}, {"line": "Zr 3d", "atom": "Zr3", "which": "the Zr whose bonds the defect changes most, or one of several such, which is on or near a site of its own, 2.0 Å from the nearest part of the defect", "neighbours_in_r²SCAN": "1 H at 2.01 Å, 6 O at 2.10 to 2.26 Å and 1 F at 2.20 Å", "Bader_charge_in_r²SCAN_e": 2.6, "against": "the line of Zr in the perfect crystal", "shift_eV": {"r²SCAN": -0.09, "HSE06": -0.12, "PBEsol": -0.09}, "agreement_between_methods": "The three methods don't settle the sign, as at least one is within 0.1 eV of zero. They span 0.03 eV.", "parts_in_r²SCAN_eV": {"initial_state": 0.08, "screening": -0.17}, "alignment_and_images_included_in_r²SCAN_eV": 0.02, "reference_sites_in_r²SCAN": [{"neighbours": "7 O at 2.05 to 2.27 Å", "Bader_charge_e": 2.66}]}, {"line": "O 1s", "atom": "O17", "which": "of the O at and around the defect, the one with the largest initial-state shift, which is on or near a site of its own, 4.0 Å from the nearest part of the defect", "neighbours_in_r²SCAN": "4 Zr at 2.08 to 2.30 Å", "Bader_charge_in_r²SCAN_e": -1.34, "against": "the line of O on the same kind of site in the perfect crystal", "shift_eV": {"r²SCAN": 0.24, "HSE06": 0.24, "PBEsol": 0.23}, "shift_from_the_mean_line_of_all_its_sites_eV": {"r²SCAN": 0.46, "HSE06": 0.49, "PBEsol": 0.45}, "agreement_between_methods": "The three methods agree on the sign. They span 0.01 eV, or 4% of their mean size.", "parts_in_r²SCAN_eV": {"initial_state": 0.22, "screening": 0.02}, "alignment_and_images_included_in_r²SCAN_eV": 0.02, "reference_sites_in_r²SCAN": [{"is_this_atom's": true, "share": 0.5, "neighbours": "4 Zr at 2.15 to 2.27 Å", "Bader_charge_e": -1.36, "shift_from_the_mean_eV": 0.22}, {"share": 0.5, "neighbours": "3 Zr at 2.05 to 2.16 Å", "Bader_charge_e": -1.3, "shift_from_the_mean_eV": -0.22}]}], "structure_in_r²SCAN": {"shape": "One F lies 0.48 Å from a 3-fold site of O, with 1 H at 2.15 Å, 3 Zr at 2.17 to 2.31 Å and 6 O at 2.54 to 2.81 Å. One H lies between the sites, with 2 Zr at 2.01 to 2.11 Å, 1 F at 2.15 Å and 3 O at 2.18 to 2.28 Å. Those two atoms are 2.15 Å apart. The site of O that holds F is of kind 2 of 2, which has 3 Zr at 2.05 to 2.16 Å in the perfect crystal.", "largest_force_eV_per_Å": 0.03, "triplet_above_the_closed_shell_at_this_structure_and_k_point_eV": 3.83, "nearest_and_most_shifted_atoms": {"columns": "atom, x, y and z (Å from the defect's middle), Bader charge (e), and initial-state shift (eV; F 1s, O 1s and Zr 3d) from its own site in the perfect crystal, or for one of the defect's own atoms from its reference", "rows": ["F1 -0.713 -0.397 0.703 -0.81 -0.43", "H2 0.713 0.397 -0.703 -0.51 –", "Zr3 0.827 -1.574 -0.343 +2.60 +0.08", "Zr4 1.196 0.555 -2.748 +2.61 -0.07", "Zr5 -2.250 1.054 0.206 +2.66 +0.26", "O6 2.579 -0.580 -1.254 -1.34 -0.21", "O7 1.937 2.116 -1.454 -1.35 -0.05", "O8 0.103 -1.128 -2.277 -1.29 +0.09", "Zr9 0.359 0.599 2.496 +2.67 +0.26", "Zr10 2.955 0.977 0.171 +2.65 +0.05", "O11 -0.864 -0.893 3.194 -1.29 +0.01", "O12 1.807 -0.535 1.406 -1.36 +0.20", "O13 -1.362 1.664 2.069 -1.31 +0.12", "O14 -0.924 -2.710 -0.542 -1.29 -0.05", "O15 -0.950 2.456 -0.503 -1.30 +0.11", "O16 1.399 2.117 1.202 -1.36 +0.02", "O17 -3.727 2.134 1.191 -1.34 +0.22", "Zr18 3.477 -2.057 -2.471 +2.66 -0.22", "Zr19 3.472 3.178 -2.437 +2.66 -0.15", "O20 1.016 2.048 3.837 -1.35 +0.19"]}, "references": {"F_O(+1)": "One F lies on a 3-fold site of O, with 3 Zr at 2.17 to 2.30 Å and 6 O at 2.50 to 2.80 Å. The site of O that holds F is of kind 2 of 2, which has 3 Zr at 2.05 to 2.16 Å in the perfect crystal."}, "primitive_cell_Å": ["5.1534 0.0000 -0.0098", "0.0000 5.2249 0.0000", "-0.8617 0.0000 5.2606"], "supercell_matrix": [[-1, -2, -1], [1, -2, 1], [-2, 1, 1]], "nearest_image_Å": 12.5}, "run_times": ["r²SCAN relaxation in VASP, with core levels and a triplet's single point, 2 runs (144 to 145 atoms): 647 to 848 s each on 16 vCPUs (AMD EPYC, Intel Xeon).", "r²SCAN relaxation of the perfect cell in VASP, with core levels and Bader charges (144 atoms): 405 s on 16 vCPUs (AMD EPYC).", "r²SCAN single point in VASP, and its Bader charges in critic2, 3 runs (144 to 145 atoms): 243 to 370 s each on 16 vCPUs (AMD EPYC).", "r²SCAN single points without a core hole and with each, in VASP, from a semilocal warm-up, 4 runs (144 to 145 atoms): 260 to 675 s each on 16 vCPUs (AMD EPYC).", "HSE06 single point without a core hole, in VASP, from a semilocal warm-up, 3 runs (144 to 145 atoms): 1,006 to 1,397 s each on 16 vCPUs (AMD EPYC).", "HSE06 single point with a core hole, in VASP, from a semilocal warm-up, 7 runs (144 to 145 atoms): 636 to 1,271 s each on 16 vCPUs (AMD EPYC, Intel Xeon).", "PBEsol single points without a core hole and with each, in VASP, from a semilocal warm-up, 4 runs (144 to 145 atoms): 239 to 523 s each on 16 vCPUs (AMD EPYC, Intel Xeon).", "PBEsol single point without a core hole, in VASP, from a semilocal warm-up (144 atoms): 140 s on 16 vCPUs (AMD EPYC)."]}